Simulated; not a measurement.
{"formula": "NaV2O4", "space_group": "Pmmn", "property": "magnetic ground state among collinear orders", "method": {"name": "r²SCAN+U (U = 1 eV on V)", "program": "dft", "known_error": "On oxides and halides with a U in our tests, it told rightly whether a magnet has a net moment or is an antiferromagnet in 158 of 184, missed measured ordered moments by 0.3 μB on average, and gave an order to 10 of 11 that really have none. Its competing phases and elements may have used one too. Put on one zero, their energies agreed within 0.13 meV per atom in nine of ten, but about one magnetic run in fifty ended in another state."}, "notes": ["The moments are spins alone, and a site's is that within a sphere whose radius is about 0.4 of its atom's shortest bond.", "A label such as V1 counts that element's sites, in the structure's order.", "A real form can lie above another if it is made at high pressure or temperature. DFT can also misrank two forms, as r²SCAN puts rutile above anatase, and hcp Co above bcc.", "In our tests on oxides, the gap in r²SCAN with a U missed measured ones by 0.5 eV on average, and was about as often too wide as too narrow."], "caution": "Some of these results are doubtful; see the notes after them.", "values": {"magnetic_order": "ferromagnetic", "kind_of_order_is_decided_in_this_method": false, "net_moment_μB_per_formula_unit": 3.0, "magnetisation_T": 0.42, "site_moments_μB": {"V1": 1.37, "V2": 0.96}, "list_of_orders": [{"order": "spins opposed in none of the V1–V2 pairs at 2.82 Å, none of the V2–V2 pairs at 3.00 Å and all at 5.41 Å", "energy_meV_per_magnetic_atom": 0.0}, {"order": "parallel spins", "energy_meV_per_magnetic_atom": 0}, {"order": "spins opposed in 1/4 of the V1–V2 pairs at 2.82 Å, none of the V2–V2 pairs at 3.00 Å and none at 5.41 Å", "energy_meV_per_magnetic_atom": 10.6}, {"order": "spins opposed in all of the V1–V2 pairs at 2.82 Å, all of the V2–V2 pairs at 3.00 Å and all at 5.41 Å", "energy_meV_per_magnetic_atom": 48}]}, "structure": {"origin_choice": 2, "cell": {"a": 5.981, "b": 11.267, "c": 4.948}, "sites": [["Na", "2a", 0.25, 0.25, 0.1561], ["Na", "2b", 0.25, 0.75, 0.4704], ["V", "4c", 0, 0, 0], ["V", "4e", 0.25, 0.01, 0.5168], ["O", "4e", 0.25, 0.0977, 0.8257], ["O", "4e", 0.25, 0.5824, 0.1808], ["O", "8g", 0.0058, 0.5929, 0.6631]], "relaxed_in": "r²SCAN+U (U = 1 eV on V)", "starting_structure": "a calculated one from the Materials Project"}, "ground_state": {"method": "r²SCAN+U", "program": "dft", "energy_above_hull_meV_per_atom": 35}, "notes_on_the_results": {"notes": ["By their coarse meshes of k-points, the list's energies can be several meV off.", "Another structure of this formula, one from the Materials Project in space group Pnma, lies 35 meV per atom below the crystal.", "The magnetic order is undecided, since the lowest states are too close to rank with confidence. One of them has opposed spins and no net moment, and the values are for another.", "This is the lowest state found from 49 collinear starts. The list's distances and energies, per V, are from rougher runs with fewer k-points, on the structure relaxed from parallel spins. With the full k-points, and relaxed only where that promised a gain, the best other state lies within 0.1 meV per V of it. The gap depends on the order: in r²SCAN+U and on the same k-points, another state, with opposed spins and no net moment, has a gap that is 0.08 eV wider. The list leaves out further states, from +10.6 up.", "The electrons with a U may settle in several states, and this is the lowest that a search found in this cell."]}}